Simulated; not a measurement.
{"formula": "ZnInGaO4", "space_group": "R3m", "property": "surface energy and band edges", "of": {"face": "(1 1 -2 0)", "termination": "ZnInGaO4, with ZnInGaO4 at 1.65 Å beneath it as cut"}, "method": {"name": "r²SCAN on a slab, with HSE06 for the band edges that are marked so", "program": "dft", "known_error": "In our tests on ten faces, ionisation energies were on average 0.4 eV off in HSE06 and 0.8 in r²SCAN, and up to 1.1 and 1.7 too low (MgO), and seven faces' affinities 0.3 and 0.4 eV off on average, and up to 0.9 and 1.2; the surface energy is untested."}, "notes": ["The cut breaks 8.1 In–O (2.19 Å), 4.1 Ga–O (1.91 Å) and 4.1 Zn–O (1.99 Å) bonds per nm², for the two new faces together.", "The slab is bare and stoichiometric. A learned potential (PET-OMat) chose its cut and starting positions, from which r²SCAN relaxed it, with its middle held. A reconstruction may have been missed.", "The remaining notes are on the crystal's structure and ground state.", "The gap of an oxide of Zn, Cd, In or tetravalent Sn in r²SCAN is often half the real one."], "structure": {"cell": {"a": 3.311, "c": 25.763}, "sites": [["Zn", "3a", 0, 0, 0], ["In", "3a", 0, 0, 0.2157], ["Ga", "3a", 0, 0, 0.4316], ["O", "3a", 0, 0, 0.0978], ["O", "3a", 0, 0, 0.3553], ["O", "3a", 0, 0, 0.5074], ["O", "3a", 0, 0, 0.9235]], "relaxed_in": "r²SCAN", "starting_structure": "a calculated one from the Materials Project", "slab": {"atoms": 77, "thickness_A": 18.2, "surface_cell": {"a": 5.73, "b": 8.8, "gamma": 77.5}}}, "values": {"surface_energy_J_per_m2": 1.24, "ionisation_energy_eV": 6.1, "electron_affinity_eV": 4.33, "ionisation_energy_hse06_eV": 6.96, "electron_affinity_hse06_eV": 3.94, "gap_at_face_eV": 1.77, "tensile_surface_stress_averaged_over_directions_N_per_m": 1.2, "outer_atoms_move_out_from_slab_middle_A": {"O": {"least": -0.05, "greatest": 0.1}, "Ga": -0.17, "In": -0.16, "Zn": -0.26}}, "ground_state": {"method": "r²SCAN", "program": "dft", "energy_above_hull_meV_per_atom": 22, "magnetic_order": "none"}, "run_times": {"this_property": ["The learned potential PET-OMat, first guess at the structure, which DFT may not use (7 atoms): 10 s on 4 vCPUs (AMD EPYC).", "The learned potential PET-OMat, screening and relaxations of candidate slabs, 6 runs (at most 128 atoms): from 26 s (1 face) to 4.4 min (13 faces) on 16 vCPUs, summing to 8.2 min.", "r²SCAN single point, 16 runs: from 33 s (21 atoms, 289 k-points, cell with vacuum) to 16 min (84 atoms, 63 k-points, cell with vacuum) on 16 vCPUs (AMD EPYC), summing to 48 min.", "r²SCAN single point, 11 runs: from 5 s (7 atoms, 147 k-points) to 2.3 min (7 atoms, 2,737 k-points) on 4 vCPUs (AMD EPYC), summing to 7.4 min.", "r²SCAN relaxation in a fixed cell, 5 runs (cell with vacuum): from 2.2 min (49 atoms, 6 k-points, 4 steps) to 16 min (84 atoms, 30 k-points, 7 steps) on 16 vCPUs (AMD EPYC), summing to 29 min.", "r²SCAN single point with band energies, 2 runs (cell with vacuum): 4.2 min (77 atoms, 12 k-points, bands at 29 k-points) and 19 min (84 atoms, 63 k-points, bands at 16 k-points) on 16 vCPUs (AMD EPYC).", "r²SCAN single point with band energies, 2 runs (7 atoms, bands at 1 k-point): 3 s (100 k-points) and 5 s (121 k-points) on 4 vCPUs (AMD EPYC).", "HSE06 single point with band energies (7 atoms, 121 k-points, bands at 2 k-points): 43 s on 16 vCPUs (AMD EPYC).", "HSE06 single point, 2 runs (cell with vacuum): 11 min (49 atoms, 6 k-points) and 28 min (56 atoms, 12 k-points) on 16 vCPUs.", "Together these used 40 vCPU-hours.", "These runs were for 6 cuts of its faces together."]}}